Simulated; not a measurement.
{"formula": "CrCl2", "space_group": "Pnnm", "property": "relaxed structure and ground state", "method": {"name": "PBE+U (U = 2.8 eV on Cr)", "program": "dft", "in_general": "The crystal is relaxed with density functional theory in a plane-wave PAW code, using PBE+U, with spin. That is PBE, a GGA functional, with Dudarev's U of 2.4 eV on V, 2.8 eV on Cr, 3.9 eV on Mn, 3.5 eV on Fe, 3.32 eV on Co, 6.2 eV on Ni, 4.38 eV on Mo and 6.2 eV on W. DFT starts from a learned potential's guess (PET-MAD or PET-OMat) where that lies near the starting structure, and from the starting structure too where the guess goes far. A few collinear magnetic orders are tried wherever a moment survives, and the relaxation keeps the starting symmetry unless such an order, or an order of the orbitals, lowers it. All this is at 0 K, for perfectly ordered crystals, without zero-point energy, spin–orbit coupling or long-range dispersion forces. Each U acts on the metal's d orbitals, made orthogonal to its neighbours' orbitals. The values are those that Wang et al. use (2021, Sci. Rep. 11, 15496), but we refitted V's, Cr's and Fe's to measured enthalpies, since theirs act on other orbitals and are too strong on these. With a U the d electrons can settle in several states. So where a magnetic ion's electrons have a choice of orbitals, or a magnet has little or no gap, the DFT code searches for the lowest state within the cell. Where its orbitals have less symmetry than the crystal, the atoms are free to follow.", "caveats": ["The reference energies of O₂, F₂, Cl₂ and each metal with a U, and most values of U, were fitted to measured formation enthalpies, which may have included this crystal's."]}, "caution": "Some of these results are doubtful; see the notes after them.", "values": {"volume_Å3_per_atom": 26.33, "density_g_per_cm3": 2.58, "formation_energy_eV_per_atom": -1.463, "band_gap_eV": 2.41, "least_direct_gap_eV": 2.47, "magnetic_order": "antiferromagnetic", "net_spin_moment_μB_per_formula_unit": 0.0, "largest_atomic_spin_moment_μB": 3.45}, "structure": {"cell": {"a": 6.374, "b": 7.081, "c": 3.501}, "sites": [["Cr", "2a", 0, 0, 0], ["Cl", "4g", 0.2901, 0.3656, 0]], "relaxed_in": "PBE+U (U = 2.8 eV on Cr)", "starting_structure": "a measured one from the Crystallography Open Database", "before_relaxation": {"space_group": "Pnnm", "cell": {"a": 5.957, "b": 6.621, "c": 3.48}, "sites": [["Cr", "2a", 0, 0, 0], ["Cl", "4g", 0.27, 0.359, 0]]}}, "measured": ["Measured at an unlisted temperature: a = 5.957 Å, b = 6.621 Å and c = 3.480 Å (Tracy et al., Acta Crystallographica 14, 927, 1961; COD 2310476). The relaxed volume is 15.1% larger. In the measured cell, the relaxed fractional coordinates put every atom within 0.13 Å of its measured place."], "notes_on_the_results": {"notes": ["Relaxed CrCl₂: space group Pnnm, 6 atoms in the primitive cell, 26.33 Å³ per atom, 2.58 g/cm³", "Neighbours: Cr has 6 Cl (4 at 2.40 and 2 at 3.18 Å). Cl has 3 Cr (2 at 2.40 and 1 at 3.18 Å, the nearest two 94° apart). The shortest Cr–Cr distance is 3.50 Å.", "The strongest bonds, judged by their lengths, form chains, and the shortest contact between those is Cr–Cl at 3.18 Å.", "Formation energy: −1.463 eV per atom, from Cr's fitted energy and Cl₂'s fitted energy.", "Magnetism: antiferromagnetic, with no net moment. Spins are opposed in half of the Cr–Cr pairs at 3.50 Å and in 1/4 at 5.08 Å. The spins form (101) layers 3.1 Å apart, two up and two down. The moments within atomic spheres, whose radii are about 0.4 of each atom's shortest bond and so grow with it, are Cr ±3.45, Cl 0.00 μB.", "This is the lowest state found from 12 collinear starts. On the structure relaxed from parallel spins, rougher runs with fewer k-points give the states these energies in meV per Cr, by the share of Cr–Cr pairs that are opposed: this order (half at 3.52 Å and 1/4 at 5.07 Å), −0.1; parallel, 0; all at 3.52 Å, half at 5.07 Å and all at 6.38 Å, +0.8; all at 3.52 Å, half at 5.07 Å and none at 6.38 Å, +0.9. With each relaxed and with the full k-points, this state lies 1.1 meV per Cr below parallel spins. The list leaves out further states, from +1.6 up.", "This order strains the crystal by up to 0.3% and shifts atoms by up to 0.01 Å, which is averaged out in the structure above.", "Occupations of the d shells' natural orbitals, out of 1 for each spin, with U = 2.8 eV on Cr: Cr, majority 0.99 × 3, 0.97, 0.30 and minority 0.18, 0.05, 0.04 × 2, 0.03.", "These electrons may settle in several states, and this is the lowest that a search found in this cell.", "Band gap (PBE+U): 2.41 eV, indirect. The least direct gap is 2.47 eV. That is in the zone of the magnetic cell, which is 4 times as large as the crystal's primitive cell and folds its bands."]}, "run_times": {"this_calculation": ["PBE+U single point, 22 runs (spin-polarised): from 3 s (6 atoms, 40 k-points, light settings) to 10 s (24 atoms, 12 k-points, light settings) on 4 vCPUs (AMD EPYC), summing to 1.9 min.", "PBE+U single point (24 atoms, 18 k-points, spin-polarised, light settings): 8 s on 16 vCPUs (Intel Xeon).", "PBE+U search for the lowest filling of the orbitals, 2 runs (spin-polarised, light settings): 2 s (6 atoms, 45 k-points) and 4 s (24 atoms, 4 k-points) on 4 vCPUs (AMD EPYC).", "PBE+U relaxation (6 atoms, 60 k-points, spin-polarised, 9 steps): 13 s on 4 vCPUs (AMD EPYC).", "PBE+U relaxation, 6 runs (spin-polarised): from 7 s (6 atoms, 270 k-points, 2 steps) to 35 s (24 atoms, 96 k-points, 2 steps) on 16 vCPUs, summing to 1.7 min.", "PBE+U single point with band energies, 2 runs (24 atoms, 96 k-points, spin-polarised): 37 s (bands at 45 k-points) and 61 s (bands at 66 k-points) on 16 vCPUs (Intel Xeon).", "Together these used 64 vCPU-minutes."]}}